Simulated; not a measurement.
{"molecule": "PHCl", "what": "The cross section and rate for the ionisation of chlorohydridophosphorus by electrons, with its polarisability, in the gas", "formula": "HClP", "about": "Each species is calculated as one molecule in vacuum, in its lowest form found. Molecules are chosen to fill series, and some have never been made.", "series": ["The ions of MHCl, in the gas", "The ions of PClX, in the gas", "The ions of PHX, in the gas", "The ions of PHₙCl, in the gas", "The ions of PH₂₋ₙClₙ, in the gas", "The ions of PHClₙ, in the gas"], "method": {"structure": "The lowest form found of the neutral, a doublet, from starts that the learned potential OrbMol-v2 proposed. It was relaxed in ωB97X-D3(BJ), in PySCF.", "cross_section": "The binary-encounter-Bethe (BEB) model of Kim and Rudd (Phys. Rev. A 50, 3954), a formula with no fitted constant, on the binding and kinetic energies of Hartree–Fock orbitals from PySCF 2.15.1. Those are in def2-TZVP. The level with the largest share (94%) of the orbital that ωB97X-D3(BJ)'s ion lacks is moved to ωB97M-V's vertical ionisation energy, as is any that lies above that, and the others keep Hartree–Fock's energies, which are often too deep. The rates depend strongly on those levels, so they're rougher than the peak. It's the total over all the ions that a collision gives, but leaves out excitation followed by autoionisation. Orbitals of like energies are listed together. Atoms beyond Ne have that basis uncontracted, and SBKJC core potentials, after Huo and Kim (Chem. Phys. Lett. 319, 576). Ionisation from those cores is left out.", "on_G₀W₀'s_levels": "The same sum, on ωB97X-D3(BJ)'s orbitals in that basis, with their binding energies from PySCF's G₀W₀ (density-fitted, by analytic continuation), and with no level moved. Each estimates a band of the photoelectron spectrum, without spin–orbit coupling, though beyond about 20 eV a real band often breaks up into satellites. Levels that DFT puts deeper than 40 eV only keep DFT's energies, and are marked so. A level's make-up is Löwdin's, in the free atoms' orbitals. Each spin has levels of its own, which only roughly stand for the ion's multiplets.", "dipole_and_polarisability": "ωB97M-V without its VV10 term, in PySCF, with all electrons in x2c-TZVPPall and diffuse functions. The polarisability is the electronic part alone, from the dipole in small static fields."}, "checks_against_measurements": ["On 13 measured peak cross sections of main-group molecules (etchants, CO2 and halides of Si, Ga, Ge and Sn), BEB on Hartree–Fock's levels is off by a mean of 1.54 Å² (20.6%), and it misses the limits that were set beforehand (20% in values, 50% in their differences, and 85% of those with the right sign). Its mean signed error is -9.8%, and its largest is 3.71 Å². Its differences between related molecules are 38% off, and 10 of the 11 that are clearly not zero have the right sign. On those 13, BEB on G₀W₀'s levels is off by 22.7%, and misses the limits too. On 7 more (alcohols, oxides of nitrogen and C2H2), which are too few to judge, the two are off by 12.5% and 20.6%, or 16.1% and 19.5% with a rough value for SiMe4.", "The rates, and the cross sections away from the peak, aren't checked.", "On 240 measured photoelectron bands up to 20 eV, of 50 small closed-shell molecules with no metal (matched in order), G₀W₀ is off by a mean of 0.24 eV (1.6%) and at most 1.0 eV, which passes the limit of 3% that was set beforehand. On 58 measured first bands of closed shells, many with heavy atoms, G₀W₀ is off by a mean of 0.15 eV (1.3%) and at most 0.5 eV, which passes the limit of 3% that was set beforehand. Radicals' aren't checked.", "On 16 measured polarisabilities (of hydrides, halides, three metallocenes and OsO4), ωB97M-V is off by a mean of 0.31 Å³ (3.6%), which passes the limit of 6% that was set beforehand, as do its trends. It had no case like this one, so this counts as unchecked."], "vertical_ionisation_energy_eV": {"ωB97M-V": 9.09, "PBE0-D3(BJ)": 9.33, "r²SCAN-D4": 9.36, "B2GP-PLYP-D3(BJ)": 9.18, "CCSD(T)": 9.16}, "Hartree–Fock_orbitals_[binding_eV,kinetic_eV,electrons]": [[9.9, 19.2, 1, "moved to the ionisation energy"], [11.0, 19.4, 1], [11.4, 20.9, 1], [13.0, 21.8, 1], [13.6, 20.9, 2], [14.2, 20.1, 1], [15.3, 19.6, 2], [20.9, 13.3, 1], [22.7, 12.9, 1], [30.5, 13.5, 2]], "BEB_cross_section_Å²": {"10 eV": 0.101, "12 eV": 0.423, "15 eV": 1.3, "20 eV": 3.1, "30 eV": 5.37, "50 eV": 6.96, "70 eV": 7.11, "100 eV": 6.69, "200 eV": 5.03, "500 eV": 2.82, "1000 eV": 1.68}, "its_peak": {"eV": 64, "Å²": 7.13}, "BEB_rate_coefficient_for_Maxwellian_electrons_m³_per_s": {"kT = 2 eV": {"value": 2.4e-16, "with_the_methods'_highest_and_lowest_ionisation_energies": [2.1e-16, 2.4e-16]}, "kT = 3 eV": {"value": 1.8e-15, "with_the_methods'_highest_and_lowest_ionisation_energies": [1.7e-15, 1.8e-15]}, "kT = 5 eV": {"value": 1.1e-14, "with_the_methods'_highest_and_lowest_ionisation_energies": [1.1e-14, 1.1e-14]}, "kT = 10 eV": {"value": 5.5e-14, "with_the_methods'_highest_and_lowest_ionisation_energies": [5.4e-14, 5.5e-14]}}, "on_G₀W₀'s_levels": {"G₀W₀_levels_[binding_eV,kinetic_eV,electrons,make-up]": [[9.3, 19.0, 1, "77% P 3p, 22% Cl 3p"], [10.9, 20.4, 1, "39% Cl 3p, 34% P 3p"], [11.2, 21.3, 1, "47% Cl 3p, 28% P 3p"], [12.6, 21.5, 1, "89% Cl 3p"], [13.1, 20.4, 2, "66% Cl 3p, 23% P 3p"], [13.3, 20.5, 1, "78% Cl 3p, 21% P 3p"], [14.7, 19.8, 2, "46% Cl 3p, 29% P 3p"], [19.4, 13.4, 1, "50% P 3s"], [20.2, 13.1, 1, "54% P 3s"], [26.2, 13.5, 2, "78% Cl 3s"]], "BEB_cross_section_Å²": {"10 eV": 0.0693, "12 eV": 0.407, "15 eV": 1.44, "20 eV": 3.35, "30 eV": 5.81, "50 eV": 7.48, "70 eV": 7.59, "100 eV": 7.11, "200 eV": 5.31, "500 eV": 2.97, "1000 eV": 1.76}, "its_peak": {"eV": 62, "Å²": 7.63}, "BEB_rate_coefficient_for_Maxwellian_electrons_m³_per_s": {"kT = 2 eV": 2.4e-16, "kT = 3 eV": 1.9e-15, "kT = 5 eV": 1.2e-14, "kT = 10 eV": 5.9e-14}, "agreement": "Its first level, at 9.33 eV, is 3% above ωB97M-V's vertical ionisation energy. Its peak is 7% above that on Hartree–Fock's levels, and its rate at kT = 3 eV is 5% above theirs."}, "in_ωB97M-V": {"dipole_moment_D": 0.99, "mean_polarisability_Å³": 6.25}, "atoms_in_ωB97X-D3(BJ)_Å": "P 0.000 0.000 0.000; H 0.069 -1.296 0.579; Cl 1.997 0.373 0.132", "run_times": ["ωB97X-D3(BJ) relaxations of a neutral species, with its vibrations, and its single points in four functionals and with spin–orbit coupling, and its ions at that structure, its Hartree–Fock orbitals and its dipole in small fields, in PySCF (3 atoms): 67 s on 4 vCPUs (AMD EPYC).", "ωB97X-D3(BJ) single points of a neutral and its cation, with the neutral's Hartree–Fock orbitals and G0W0 levels, in PySCF (3 atoms): 14 s on 4 vCPUs (AMD EPYC)."]}